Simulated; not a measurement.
{"series": "Ru through sheets with a six-atom hole (one ring) whose 6 rim atoms each carry one H", "what_changes": "the sheet", "about": "These values are gathered from the members' own records, and the series may have further members that aren't given here. A pair of members is compared in the methods that have both. The methods disagree on it if two put it in opposite orders, each by more than any stated margin, and it's otherwise too close to tell if one is within that margin. Signs are counted likewise. A percentage is null where the mean size is within the margin. Agreement between methods doesn't show that they're right.", "quantities": [{"quantity": "the barrier for one neutral atom to pass through, from where it lands on the upper face (0 where it falls into the opening; a low one can hide a deep trap, as it leaves out the energy to get away), in eV", "methods_and_checks": ["Plane-wave PAW DFT in our DFT code, on a neutral, free-standing sheet. r²SCAN+rVV10 (in TaS₂ and NbS₂, rev-vdW-DF2) relaxed the minima and paths, which the learned potential PET-MAD-S 1.6 proposed, and the other functionals are single points at its structures. The barriers are unchecked, as we found no measured one for a metal's passage through a known opening. Against related measurements, mostly on supported sheets or bulk crystals, r²SCAN+rVV10 missed two of our marks. Taking a top under the free atom's energy plus 0.3 eV as passable, it gave 4 of 5 reported outcomes (3 of them inferred with DFT's help), but not the only one that was blocked, Au at bilayer silica. For K on graphene it gave a binding 46% (0.46 eV) stronger, and a height just over 7% lower, than those on graphite, against marks of 25% and 7%. It met our marks on 6 bond lengths in graphene's holes (1.2% off on average; 4 are EXAFS fits of N-doped carbon powders) and on adatoms' sites and magnetism (5 of 6 right, but not Co's site). The search can miss a lower path or minimum. A second one, with other random starts and twice the effort, moved 5 of 58 random cases' barriers by over 0.1 eV: one down by 0.4 eV (53%), and four up by 8 to 14%. Another learned potential led DFT to a barrier over 0.1 eV lower in 2 of 27 (by 4 to 5%), and to such a deeper minimum in 1 of 28 (by 7% of its binding). Cells about twice as large moved 10 barriers by 0.05 eV on average (1.5% of their mean, but 45% of the smallest), and their binding energies by up to 7%, though the cases that depend most on the k-mesh weren't among them. In 4 cases VASP, on the same structures, differed by up to 0.02 eV in the barrier (at most 8%) and up to 0.13 eV in the binding energy (29% of that one)."], "members": [{"member": "graphene", "note": "A trap lies on the path, out of which the atom has to climb about 1.3 eV in r²SCAN+rVV10, more than the barrier from above. Another proposed path gave no reliable top, and could be lower. One end of the highest band was in another electronic state than its minimum, and 0.12 eV from it.", "r²SCAN+rVV10": 0.91, "HSE06+rVV10": 1.07, "rev-vdW-DF2": 0.9, "RPBE": 0.94}, {"member": "monolayer h-BN", "note": "A trap lies on the path, out of which the atom has to climb about 1.5 eV in r²SCAN+rVV10, more than the barrier from above. In r²SCAN+rVV10 the opening holds the atom 0.8 eV more tightly than the perfect sheet does, so getting away costs more than passing. 2 of the proposed minima didn't relax in DFT, and could be lower. At the landing from above the guest has pulled one of the sheet's atoms from its place, so the opening has changed.", "r²SCAN+rVV10": 0.38, "HSE06+rVV10": 0.43, "rev-vdW-DF2": 0.37, "RPBE": 0.36}], "agreement": {"margin": 0.1, "all methods": {"on_each_member's_sign": {"agree": 2, "disagree": 0}, "on_each_pair's_order": {"agree": 1, "disagree": 0}}, "HSE06+rVV10 against r²SCAN+rVV10": {"on_each_member's_sign": {"agree": 2, "disagree": 0}, "on_each_pair's_order": {"agree": 1, "disagree": 0}, "mean_difference": 0.105, "mean_absolute_difference_as_percent_of_the_mean_size": 16.3, "mean_absolute_difference_in_changes_between_members_as_percent_of_their_mean_size": 20.8}, "rev-vdW-DF2 against r²SCAN+rVV10": {"on_each_member's_sign": {"agree": 2, "disagree": 0}, "on_each_pair's_order": {"agree": 1, "disagree": 0}, "mean_difference": -0.01, "mean_absolute_difference_as_percent_of_the_mean_size": 1.6, "mean_absolute_difference_in_changes_between_members_as_percent_of_their_mean_size": 0.0}, "RPBE against r²SCAN+rVV10": {"on_each_member's_sign": {"agree": 2, "disagree": 0}, "on_each_pair's_order": {"agree": 1, "disagree": 0}, "mean_difference": 0.005, "mean_absolute_difference_as_percent_of_the_mean_size": 3.9, "mean_absolute_difference_in_changes_between_members_as_percent_of_their_mean_size": 9.4}}}, {"quantity": "the atom's binding energy in the deepest minimum that was found at the opening with the sheet's atoms in their places, from the free atom (positive where it binds), in eV", "methods_and_checks": ["Plane-wave PAW DFT in our DFT code, on a neutral, free-standing sheet. r²SCAN+rVV10 (in TaS₂ and NbS₂, rev-vdW-DF2) relaxed the minima and paths, which the learned potential PET-MAD-S 1.6 proposed, and the other functionals are single points at its structures. The barriers are unchecked, as we found no measured one for a metal's passage through a known opening. Against related measurements, mostly on supported sheets or bulk crystals, r²SCAN+rVV10 missed two of our marks. Taking a top under the free atom's energy plus 0.3 eV as passable, it gave 4 of 5 reported outcomes (3 of them inferred with DFT's help), but not the only one that was blocked, Au at bilayer silica. For K on graphene it gave a binding 46% (0.46 eV) stronger, and a height just over 7% lower, than those on graphite, against marks of 25% and 7%. It met our marks on 6 bond lengths in graphene's holes (1.2% off on average; 4 are EXAFS fits of N-doped carbon powders) and on adatoms' sites and magnetism (5 of 6 right, but not Co's site). The search can miss a lower path or minimum. A second one, with other random starts and twice the effort, moved 5 of 58 random cases' barriers by over 0.1 eV: one down by 0.4 eV (53%), and four up by 8 to 14%. Another learned potential led DFT to a barrier over 0.1 eV lower in 2 of 27 (by 4 to 5%), and to such a deeper minimum in 1 of 28 (by 7% of its binding). Cells about twice as large moved 10 barriers by 0.05 eV on average (1.5% of their mean, but 45% of the smallest), and their binding energies by up to 7%, though the cases that depend most on the k-mesh weren't among them. In 4 cases VASP, on the same structures, differed by up to 0.02 eV in the barrier (at most 8%) and up to 0.13 eV in the binding energy (29% of that one)."], "members": [{"member": "graphene", "note": "In r²SCAN+rVV10 a minimum with an atom of the sheet out of its place lies 0.45 eV deeper. In r²SCAN+rVV10 a minimum away from the opening lies 0.06 eV deeper. Another proposed path gave no reliable top, and could be lower. One end of the highest band was in another electronic state than its minimum, and 0.12 eV from it.", "r²SCAN+rVV10": 1.72, "HSE06+rVV10": 1.53, "rev-vdW-DF2": 2.13, "RPBE": 1.28}, {"member": "monolayer h-BN", "note": "In r²SCAN+rVV10 a minimum with an atom of the sheet out of its place lies 1.16 eV deeper. 2 of the proposed minima didn't relax in DFT, and could be lower. At the landing from above the guest has pulled one of the sheet's atoms from its place, so the opening has changed.", "r²SCAN+rVV10": 1.74, "HSE06+rVV10": 1.4, "rev-vdW-DF2": 2.19, "RPBE": 1.31}], "agreement": {"margin": 0.1, "all methods": {"on_each_member's_sign": {"agree": 2, "disagree": 0}, "on_each_pair's_order": {"agree": 0, "disagree": 0, "too_close_to_tell": 1}}, "HSE06+rVV10 against r²SCAN+rVV10": {"on_each_member's_sign": {"agree": 2, "disagree": 0}, "on_each_pair's_order": {"agree": 0, "disagree": 0, "too_close_to_tell": 1}, "mean_difference": -0.265, "mean_absolute_difference_as_percent_of_the_mean_size": 15.3, "mean_absolute_difference_in_changes_between_members_as_percent_of_their_mean_size": null}, "rev-vdW-DF2 against r²SCAN+rVV10": {"on_each_member's_sign": {"agree": 2, "disagree": 0}, "on_each_pair's_order": {"agree": 0, "disagree": 0, "too_close_to_tell": 1}, "mean_difference": 0.43, "mean_absolute_difference_as_percent_of_the_mean_size": 24.9, "mean_absolute_difference_in_changes_between_members_as_percent_of_their_mean_size": null}, "RPBE against r²SCAN+rVV10": {"on_each_member's_sign": {"agree": 2, "disagree": 0}, "on_each_pair's_order": {"agree": 0, "disagree": 0, "too_close_to_tell": 1}, "mean_difference": -0.435, "mean_absolute_difference_as_percent_of_the_mean_size": 25.1, "mean_absolute_difference_in_changes_between_members_as_percent_of_their_mean_size": null}}}]}